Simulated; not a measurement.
{"formula": "NaCl", "space_group": "Fm-3m", "property": "relaxed structure and ground state", "method": {"name": "BEEF-vdW", "program": "VASP 6.6.1", "in_general": "The crystal is relaxed with density functional theory in VASP, a plane-wave PAW code, using BEEF-vdW, a nonlocal van der Waals functional that was trained on molecules, solids and surfaces, with spin. DFT starts from a learned potential's guess (PET-MAD or PET-OMat) where that lies near the starting structure, and from the starting structure too where the guess goes far. A few collinear magnetic orders are tried wherever a moment survives, and the relaxation keeps the starting symmetry unless such an order lowers it. All this is at 0 K, for perfectly ordered crystals, without zero-point energy, spin–orbit coupling or a Hubbard U. VASP gives the energies, forces and stresses, and our own optimiser moves the atoms and the cell, with the stress corrected for the finite cutoff."}, "structure": {"cell": {"a": 5.709}, "sites": [["Na", "4a", 0, 0, 0], ["Cl", "4b", 0.5, 0.5, 0.5]], "relaxed_in": "BEEF-vdW", "starting_structure": "a measured one from the Crystallography Open Database", "before_relaxation": {"space_group": "Fm-3m", "cell": {"a": 5.639}, "sites": [["Na", "4a", 0, 0, 0], ["Cl", "4b", 0.5, 0.5, 0.5]]}}, "values": {"volume_Å3_per_atom": 23.26, "density_g_per_cm3": 2.09, "formation_energy_eV_per_atom": -1.977, "band_gap_eV": 5.24, "least_direct_gap_eV": 5.24, "magnetic_order": "none"}, "measured": ["Measured at 295 K: a = 5.639 Å (Jürgens et al., Inorganic Chemistry, 2000; COD 4300180). The relaxed volume is 3.8% larger."], "notes_on_the_results": {"notes": ["Relaxed NaCl: space group Fm-3m, 2 atoms in the primitive cell, 23.26 Å³ per atom, 2.09 g/cm³", "Neighbours: Na has 6 Cl at 2.85 Å [NaCl₆ octahedron]. Cl has 6 Na at 2.85 Å.", "Formation energy: −1.977 eV per atom, from bcc Na (space group Im-3m) and Cl₂ molecules.", "Magnetism: no moments survive from a start with parallel spins.", "Band gap (BEEF-vdW): 5.24 eV, direct, at Γ."]}, "run_times": {"this_calculation": ["VASP, BEEF-vdW single point, 2 runs (2 atoms): 8 s (5×5×5 k-mesh, spin-polarised, light settings) and 9 s (432 k-points) on 16 vCPUs (AMD EPYC).", "The learned potential PET-OMat, finite-difference Hessian to precondition DFT's relaxation (2 atoms): 9 s on 4 vCPUs (AMD EPYC).", "VASP, BEEF-vdW relaxation (2 atoms, 5×5×5 k-mesh, 3 steps): 18 s on 16 vCPUs (AMD EPYC).", "VASP, BEEF-vdW single point with band energies (2 atoms, 6×6×6 k-mesh, bands at 53 k-points): 12 s on 16 vCPUs (AMD EPYC).", "Together these used 13 vCPU-minutes."]}}